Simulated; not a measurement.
{"formula": "Li4Sr3Si2N6", "space_group": "C2/m", "property": "surface energy and band edges", "of": {"face": "(1 1 -1)", "termination": "Li, with LiSrN at 0.14 Å beneath it as cut"}, "method": {"name": "r²SCAN on a slab, with HSE06 for the band edges that are marked so", "program": "dft", "known_error": "In our tests on ten faces, ionisation energies were on average 0.4 eV off in HSE06 and 0.8 in r²SCAN, and up to 1.1 and 1.7 too low (MgO), and seven faces' affinities 0.3 and 0.4 eV off on average, and up to 0.9 and 1.2; the surface energy is untested."}, "notes": ["The band edges are the crystal's own, and leave out the face's states in the gap.", "The cut breaks 13.0 Li–N (2.06 to 2.35 Å) and 13.0 Sr–N (2.62 to 3.04 Å) bonds per nm², for the two new faces together.", "The slab is bare and stoichiometric. A learned potential (PET-OMat) chose its cut and starting positions, from which r²SCAN relaxed it, with its middle held. A reconstruction may have been missed.", "The remaining notes are on the crystal's structure and ground state.", "The gap in r²SCAN is typically 20 to 30% too narrow, by our tests."], "caution": "Some of these results are doubtful; see the notes after them.", "values": {"surface_energy_J_per_m2": 0.94, "ionisation_energy_eV": 2.56, "electron_affinity_eV": 0.01, "ionisation_energy_hse06_eV": 2.93, "electron_affinity_hse06_eV": -0.29, "gap_at_face_eV": 1.21, "empty_surface_states_below_conduction_bottom_eV": 1.33, "tensile_surface_stress_averaged_over_directions_N_per_m": 0.7, "outer_atoms_move_out_from_slab_middle_A": {"Li": -0.02}}, "structure": {"cell": {"a": 6.116, "b": 9.649, "c": 6.193, "beta": 89.73}, "sites": [["Li", "8j", 0.1382, 0.324, 0.1206], ["Sr", "2a", 0, 0, 0], ["Sr", "4h", 0, 0.1919, 0.5], ["Si", "4i", 0.39, 0, 0.3277], ["N", "4i", 0.3185, 0, 0.6212], ["N", "8j", 0.1991, 0.3499, 0.7956]], "relaxed_in": "r²SCAN", "starting_structure": "a calculated one from the Materials Project", "slab": {"atoms": 75, "thickness_A": 19.8, "surface_cell": {"a": 5.71, "b": 8.44, "gamma": 106.7}}}, "ground_state": {"method": "r²SCAN", "program": "dft", "energy_above_hull_meV_per_atom": 0, "magnetic_order": "none"}, "notes_on_the_results": {"notes": ["The lowest of the face's empty states lies only 1.34 eV under the vacuum level, and so may reach well outside the face."]}, "run_times": {"this_property": ["The learned potential PET-OMat, first guess at the structure, which DFT may not use (15 atoms): 8 s on 4 vCPUs (Intel Xeon).", "The learned potential PET-OMat, screening and relaxations of candidate slabs, 3 runs (at most 128 atoms): from 95 s (1 face) to 19 min (16 faces) on 16 vCPUs (AMD EPYC), summing to 23 min.", "r²SCAN relaxation in a fixed cell (45 atoms, 6 k-points, cell with vacuum, 7 steps): 22 s on 16 vCPUs (Intel Xeon).", "r²SCAN relaxation in a fixed cell (60 atoms, 6 k-points, cell with vacuum, 7 steps): 47 s on 4 vCPUs (Intel Xeon 6975P-C).", "r²SCAN single point, 4 runs: from 16 s (30 atoms, 90 k-points) to 93 s (60 atoms, 15 k-points, cell with vacuum) on 4 vCPUs, summing to 3.5 min.", "r²SCAN relaxation in a fixed cell, 4 runs (cell with vacuum): from 26 s (75 atoms, 6 k-points, 5 steps) to 51 s (90 atoms, 8 k-points, 5 steps) on 16 vCPUs (AMD EPYC), summing to 2.7 min.", "r²SCAN single point, 14 runs: from 11 s (30 atoms, 105 k-points) to 2.0 min (45 atoms, 90 k-points, cell with vacuum) on 16 vCPUs (AMD EPYC), summing to 8.3 min.", "r²SCAN single point, 2 runs (15 atoms): 9 s (4×4×4 k-mesh) and 11 s (80 k-points) on 4 vCPUs (AMD EPYC).", "r²SCAN single point with band energies, 3 runs (cell with vacuum): from 57 s (75 atoms, 12 k-points, bands at 29 k-points) to 77 s (90 atoms, 15 k-points, bands at 17 k-points) on 16 vCPUs (AMD EPYC), summing to 3.4 min.", "r²SCAN single point with band energies, 2 runs (15 atoms, bands at 1 k-point): 6 s (48 k-points) and 8 s (45 k-points) on 4 vCPUs (AMD EPYC).", "HSE06 single point with band energies (15 atoms, 48 k-points, bands at 1 k-point): 11 s on 16 vCPUs (AMD EPYC).", "HSE06 single point, 3 runs (6 k-points, cell with vacuum): from 51 s (45 atoms) to 93 s (60 atoms) on 16 vCPUs (AMD EPYC), summing to 3.8 min.", "Together these used 11 vCPU-hours.", "These runs were for 5 cuts of its faces together."]}}